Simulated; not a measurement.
{"formula": "LaMg3As3", "space_group": "P6_3/mmc", "property": "effective masses", "method": {"name": "r²SCAN+rVV10 without spin–orbit coupling or phonons, as the bare bands' conductivity masses, averaged over each edge's carriers at 300 K", "program": "The DFT code and BoltzTraP2 26.3.1", "known_error": "In our tests against HSE06 with spin–orbit coupling, r²SCAN's mean masses were 8% off for the electrons of 12 semiconductors and 13% off for the holes of nine, which were mostly too light."}, "notes": ["A carrier's mass is the harmonic mean over directions.", "The distance to the next band is the least at one k-point, among the states within 0.1 eV of the edge.", "Spin–orbit coupling splits a degenerate valence top, and can make the holes' density-of-states mass lighter."], "caution": "The crystal's structure or ground state is in some doubt; see the notes after the results.", "structure": {"cell": {"a": 4.36, "c": 21.48}, "sites": [["La", "2a", 0, 0, 0], ["Mg", "2c", "1/3", "2/3", 0.25], ["Mg", "4f", "1/3", "2/3", 0.6314], ["As", "2d", "1/3", "2/3", 0.75], ["As", "4f", "1/3", "2/3", 0.083]], "relaxed_in": "r²SCAN+rVV10", "starting_structure": "a calculated one, made by putting other elements into a structure from the Materials Project or the Crystallography Open Database and relaxing it with the learned potential PET-OMat"}, "values": {"electron_mass_mₑ": 0.5, "electron_masses_by_direction_mₑ": {"in the ab plane": 0.39, "along c": 1.1}, "electron_density_of_states_mass_mₑ": 1.4, "effective_density_of_conduction_states_at_300_K_per_cm3": 4e+19, "conduction_bottom_at": "M", "distance_to_the_next_conduction_band_eV": 0.0, "hole_mass_mₑ": 1.3, "hole_masses_by_direction_mₑ": {"in the ab plane": 1.1, "along c": 2.0}, "hole_density_of_states_mass_mₑ": 2.1, "effective_density_of_valence_states_at_300_K_per_cm3": 7.4e+19, "valence_top_at": "Γ", "distance_to_the_next_valence_band_eV": 0.0}, "ground_state": {"method": "r²SCAN+rVV10", "program": "dft", "energy_above_hull_meV_per_atom": 19, "magnetic_order": "none"}, "notes_on_the_results": {"notes": ["Two bands meet at the valence top.", "The remaining notes are on the crystal's structure and ground state.", "At its size, the gap in r²SCAN+rVV10 is typically 20 to 40% too narrow, by our tests, and can be under half the real one."]}, "run_times": {"this_property": ["r²SCAN+rVV10 single point with band energies, 6 runs (14 atoms, 54 k-points): from 8 s (bands at 28 k-points) to 29 s (bands at 320 k-points) on 16 vCPUs (AMD EPYC), summing to 1.9 min.", "BoltzTraP2, band interpolation and Boltzmann transport (14 atoms, 11 bands, 450 irreducible k-points): 19 s on 4 vCPUs (AMD EPYC).", "Together these used 31 vCPU-minutes."]}}